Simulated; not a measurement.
{"formula": "Sr2LaNi9", "space_group": "R-3m", "property": "relaxed structure and formation energy", "method": {"name": "r²SCAN", "program": "dft", "known_error": "On magnetic metals in our tests, it missed measured formation enthalpies by 0.08 eV per atom and volumes by 2% on average. Its competing phases and elements may have used any of our builds. Put on one zero, their energies agreed within 0.13 meV per atom in nine of ten, but about one magnetic run in fifty ended in another state."}, "notes": ["A learned potential took the relaxation's first steps, and DFT finished it. No distortion of lower symmetry was looked for, except any that an order of spins or orbitals brings, so the crystal may be unstable against one.", "The hull is built from a list of measured and predicted phases of these elements, in the same method. Most of those were relaxed by a learned potential and then loosely by DFT, which in a few left the potential's cell as it was.", "In our tests the cohesive energies of 22 transition metals missed by 0.4 eV per atom on average, and a compound carries its elements' errors in proportion.", "The states at the Fermi level are averaged over about 0.1 eV.", "A label such as Ni1 counts that element's sites, in the structure's order.", "Our list of phases has no other structure of this formula, so none was compared."], "caution": "Some of these results are doubtful; see the notes after them.", "structure": {"cell": {"a": 5.061, "c": 24.792}, "sites": [["Sr", "6c", 0, 0, 0.1409], ["La", "3a", 0, 0, 0], ["Ni", "3b", 0, 0, 0.5], ["Ni", "6c", 0, 0, 0.3319], ["Ni", "18h", 0.1642, 0.8358, 0.4115]], "relaxed_in": "r²SCAN", "before_relaxation": {"source": "a calculated one from the Alexandria database", "space_group": "R-3m", "cell": {"a": 5.112, "c": 24.966}, "sites": [["Sr", "6c", 0, 0, 0.141], ["La", "3a", 0, 0, 0], ["Ni", "3b", 0, 0, 0.5], ["Ni", "6c", 0, 0, 0.332], ["Ni", "18h", 0.1643, 0.8357, 0.4118]]}}, "values": {"formation_energy_eV_per_atom": -0.064, "energy_above_hull_meV_per_atom": 74, "cohesive_energy_eV_per_atom": 4.18, "band_gap_eV": 0.0, "states_at_fermi_level_per_eV_per_atom": 0.61, "unenhanced_sommerfeld_coefficient_mJ_per_K2_per_mol_of_atoms": 1.44, "density_g_per_cm3": 7.63, "volume_Å3_per_atom": 15.28, "magnetic_order": "ferromagnetic", "kind_of_order_is_decided_in_this_method": false, "net_moment_μB_per_formula_unit": 2.3, "dimensions_of_bonding": 3, "is_polar": false, "nearest_neighbours_Å": {"Ni–Ni": 2.41, "La–Ni": 2.92, "Sr–Ni": 2.97}, "neighbours": {"Sr": "12 Ni (6 at 2.97, 3 at 2.99 and 3 at 3.20 Å), 3 Sr at 3.19 Å and 1 La at 3.49 Å", "La": "18 Ni (6 at 2.92 and 12 at 3.19 Å) and 2 Sr at 3.49 Å", "Ni1": "6 Ni at 2.62 Å and 6 Sr at 2.99 Å [icosahedron]", "Ni2": "9 Ni (3 at 2.41, 3 at 2.44 and 3 at 2.92 Å) and 3 La at 2.92 Å", "Ni3": "7 Ni at 2.41 to 2.62 Å, 3 Sr (2 at 2.97 and 1 at 3.20 Å) and 2 La at 3.19 Å [icosahedron]"}, "lowest_mixture_of_other_formulas": [{"formula": "LaNi5", "space_group": "P6/mmm", "share_of_atoms": 0.5, "formation_energy_eV_per_atom": -0.235, "structure_is_from": "the Materials Project"}, {"formula": "Sr2Ni3", "space_group": "P-3m1", "share_of_atoms": 0.417, "formation_energy_eV_per_atom": -0.048, "structure_is_from": "OQMD"}, {"formula": "Ni", "share_of_atoms": 0.083}], "energy_above_that_mixture_meV_per_atom": 74}, "notes_on_the_results": {"notes": ["The formation energy is relative to fcc Sr (ferromagnetic in r²SCAN, unlike the real metal; the moments lower that metal by about 8 meV per Sr atom), double hcp La and ferromagnetic fcc Ni.", "The relaxed crystal is itself among the listed phases, one built by analogy.", "The magnetic order is undecided, since the lowest states are too close to rank with confidence. DFT often gives a metal weak moments that the real one lacks, so this one's may not be real."]}, "run_times": {"relaxation_and_ground_state": ["The learned potential PET-OMat, first guess at the structure, which DFT may not use (12 atoms): 7 s on 4 vCPUs (AMD EPYC).", "r²SCAN single point, 8 runs (12 atoms): from 22 s (49 k-points, spin-polarised) to 95 s (196 k-points, spin-polarised, light settings) on 4 vCPUs (Intel Xeon), summing to 6.4 min.", "r²SCAN single point, 5 runs (spin-polarised): from 9 s (12 atoms, 500 k-points) to 51 s (24 atoms, 256 k-points) on 16 vCPUs, summing to 1.8 min.", "r²SCAN relaxation (12 atoms, 242 k-points, spin-polarised, 5 steps): 15 s on 16 vCPUs (AMD EPYC).", "r²SCAN single point with band energies (12 atoms, 512 k-points, bands at 150 k-points, spin-polarised): 53 s on 16 vCPUs (Intel Xeon).", "Together these used 73 vCPU-minutes."]}}